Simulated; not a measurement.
{"formula": "Al2SiO5", "space_group": "Pm", "property": "spin–orbit splittings at the band edges", "method": {"name": "r²SCAN with spin–orbit coupling", "program": "dft", "known_error": "In our tests on 11 semiconductors with no atom heavier than tellurium, r²SCAN's split-off energies were typically 5% under the measured ones (in Carrier and Wei, arXiv:cond-mat/0403409), while its gaps are usually too narrow, and its spin splittings have had only one test against measurement (Sakano et al., arXiv:1205.3005)."}, "notes": ["The bands, and so the gap, were made self-consistent with spin–orbit coupling, with no atom moved.", "The remaining notes are on the crystal's structure and ground state.", "The gap in r²SCAN is typically 20 to 30% too narrow, by our tests."], "caution": "The crystal's structure or ground state is in some doubt; see the notes after the results.", "values": {"r²SCAN_gap_without_the_coupling_eV": 5.08, "r²SCAN_gap_with_the_coupling_eV": 5.08, "valence_top_at": "Γ", "conduction_bottom_at": "Γ", "valence_spin_splitting_meV": 0, "valence_spin_splitting_coefficient_α_eV_Å": "under 0.05", "conduction_spin_splitting_meV": 0, "conduction_spin_splitting_coefficient_α_eV_Å": "under 0.05"}, "measured": ["Measured on Al2SiO5 (Pnma): band gap 9.1 eV (single crystal, XPS valence edge plus core-level electron energy loss onset)."], "structure": {"cell": {"a": 11.058, "b": 5.648, "c": 11.067, "beta": 92.8}, "sites": [["Al", "1a", 0, 0, 0], ["Al", "1a", 0.0051, 0, 0.4866], ["Al", "1a", 0.1774, 0, 0.3045], ["Al", "1a", 0.4906, 0, 0.9949], ["Al", "1a", 0.8206, 0, 0.8177], ["Al", "1b", 0.1989, 0.5, 0.793], ["Al", "1b", 0.5192, 0.5, 0.6207], ["Al", "1b", 0.677, 0.5, 0.3057], ["Al", "2c", 0.2494, 0.2522, 0.0542], ["Al", "2c", 0.2638, 0.2496, 0.5487], ["Al", "2c", 0.749, 0.2432, 0.0605], ["Al", "2c", 0.7689, 0.2519, 0.5613], ["Si", "1a", 0.3092, 0, 0.8061], ["Si", "1a", 0.5237, 0, 0.5016], ["Si", "1a", 0.7005, 0, 0.3151], ["Si", "1b", 0.009, 0.5, 0.1158], ["Si", "1b", 0.0154, 0.5, 0.608], ["Si", "1b", 0.2011, 0.5, 0.2987], ["Si", "1b", 0.4985, 0.5, 0.1124], ["Si", "1b", 0.7054, 0.5, 0.8084], ["O", "1a", 0.0267, 0, 0.3341], ["O", "1a", 0.1583, 0, 0.5456], ["O", "1a", 0.2398, 0, 0.1608], ["O", "1a", 0.244, 0, 0.9386], ["O", "1a", 0.3816, 0, 0.5331], ["O", "1a", 0.451, 0, 0.8413], ["O", "1a", 0.5598, 0, 0.3586], ["O", "1a", 0.6385, 0, 0.047], ["O", "1a", 0.774, 0, 0.6659], ["O", "1a", 0.7768, 0, 0.4455], ["O", "1a", 0.8579, 0, 0.0645], ["O", "1a", 0.9723, 0, 0.8484], ["O", "1b", 0.0456, 0.5, 0.7503], ["O", "1b", 0.0559, 0.5, 0.2591], ["O", "1b", 0.1497, 0.5, 0.5503], ["O", "1b", 0.2426, 0.5, 0.9449], ["O", "1b", 0.2614, 0.5, 0.1676], ["O", "1b", 0.3715, 0.5, 0.5597], ["O", "1b", 0.5242, 0.5, 0.2565], ["O", "1b", 0.5631, 0.5, 0.7737], ["O", "1b", 0.636, 0.5, 0.0555], ["O", "1b", 0.7433, 0.5, 0.4515], ["O", "1b", 0.7708, 0.5, 0.6762], ["O", "1b", 0.8628, 0.5, 0.0874], ["O", "2c", 0.0703, 0.2656, 0.056], ["O", "2c", 0.2437, 0.2642, 0.3722], ["O", "2c", 0.2674, 0.2377, 0.7291], ["O", "2c", 0.4266, 0.2613, 0.0599], ["O", "2c", 0.5872, 0.2377, 0.5604], ["O", "2c", 0.7315, 0.2353, 0.2391], ["O", "2c", 0.7533, 0.2647, 0.8839], ["O", "2c", 0.942, 0.265, 0.5545]], "relaxed_in": "r²SCAN", "starting_structure": "a calculated one from the Alexandria database"}, "ground_state": {"method": "r²SCAN", "program": "dft", "energy_above_hull_meV_per_atom": 57, "magnetic_order": "none"}, "notes_on_the_results": {"notes": ["Without the coupling, neither edge is a threefold level that lies clear of the other bands, so no split-off energy is given.", "Spins at the valence edge: the band's two branches lie within 1 meV of each other. Near Γ they have no splitting that is linear in k, or one with a coefficient under 0.05 eV Å.", "Spins at the conduction edge: the band's two branches lie within 1 meV of each other. Near Γ they have no splitting that is linear in k, or one with a coefficient under 0.05 eV Å.", "The remaining notes are on the crystal's structure and ground state.", "The crystal lies 57 meV per atom above another structure of this formula, a measured one (COD 9001836) in space group P-1."]}, "run_times": {"this_property": ["r²SCAN+SOC single point with band energies (64 atoms, 12 k-points, with a search for the band edges over many further k-points): 5.6 min on 16 vCPUs (AMD EPYC)."]}}